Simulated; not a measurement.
{"material": "amorphous Y₀.₉Nb₀.₁O₁.₆ on GaN", "family": "amorphous insulators on GaN and silicon carbide", "design": {"channel": "GaN", "host": "Y", "guest": "Nb", "share": 0.1, "nitrogen": 0}, "what": "one periodic stack of amorphous Y₀.₉Nb₀.₁O₁.₆ and GaN(0001), with two interfaces", "formula": "Ga120Nb4Y36H18N120O73", "method": "Quenched from the melt with the learned potential PET-MAD, and partly relaxed in r²SCAN with the channel's inner planes held. The barriers use this stack's line-up, HSE06 edges for the channel, and dielectric-dependent PBE0 edges for the vibrating glass. The channel is two mirrored halves, whose backs are capped with hydrogen and face each other across a gap.", "check_against_measurements": {"summary": "Barriers for holes were compared with 18 photoemission values from three groups, mostly of simple oxides on GaN. A change of insulator within one group's values was 0.63 eV off, against 1.03 eV for predicting no change, but among the metal oxides alone it was hardly better than predicting no change. Barriers for electrons failed the same check (1.6 eV off, no better than no change), and oxynitrides, the interface's own dipole and the other properties are unchecked.", "properties": {"barrier for holes": {"bar": "missed, with an error in a change of 0.63 eV, where 0.5 was allowed and predicting no change gives 1.03", "least_change_taken_as_resolved": "0.65 eV"}}, "failed": {"barrier for electrons": "an error in a change of 1.63 eV, against a bar of 0.50 and 1.60 for predicting no change"}}, "known_limit": "Against 12 measured cases on GaN and SiC, ten of this method's conduction edges were within about 0.8 eV, as often high as low. MgO's was about 3 eV too low, and that of an oxide of Al and Ti 1.5 eV too high. So a change in the barrier for electrons between insulators was no better than predicting none.", "caveats": ["By our own rule, a cell is partly crystallised if its cations' strongest Bragg peak is over half a perfect crystal's. Glassy ones have 0.15 to 0.4 of it, and some lie between.", "The hybrid's gaps of these glasses can miss those of real films by about 2 eV either way. Silica's is 9.9 eV against a measured 8.9 (Afanas'ev and Stesmans, 2000), and MgO's barriers on GaN are 2.3 eV for holes and 0.1 for electrons, against a measured 1.2 and 2.8 (Supardan and colleagues, 2019)."], "quench_ps": 13.8, "partly_crystallised": false, "strongest_bragg_peak_of_the_cations": 0.324, "barriers_ev": {"electrons": 1.054, "holes": 1.49}, "r2scan_gap_at_one_k_point_ev": 2.281, "largest_force_left_ev_angstrom": 0.111, "structure_from_learned_potential": {"lattice_angstrom": [[9.567, 5.524, 0.0], [-9.567, 5.524, 0.0], [0.0, 0.0, 45.737]], "sites_fractional": [["Ga", 0.0104, 0.5109, 0.6146], ["Ga", 0.1638, 0.8426, 0.6124], ["Ga", 0.0043, 0.0077, 0.611], ["Ga", 0.1666, 0.3335, 0.6138], ["Ga", 0.3325, 0.668, 0.6155], ["Ga", 0.3456, 0.1745, 0.6116], ["Ga", 0.4964, 0.5074, 0.6149], ["Ga", 0.6762, 0.8374, 0.6133], ["Ga", 0.495, 0.9938, 0.6155], ["Ga", 0.6684, 0.3348, 0.6142], ["Ga", 0.8264, 0.6602, 0.6109], ["Ga", 0.8272, 0.1688, 0.6139], ["N", 0.1729, 0.6776, 0.5996], ["N", 0.3363, 0.0023, 0.599], ["N", 0.1745, 0.1716, 0.5989], ["N", 0.3288, 0.5021, 0.5997], ["N", 0.5032, 0.8321, 0.6009], ["N", 0.5082, 0.346, 0.5994], ["N", 0.663, 0.6673, 0.5986], ["N", 0.8361, 0.0074, 0.599], ["N", 0.6592, 0.1638, 0.6001], ["N", 0.8374, 0.4977, 0.5993], ["N", 0.9934, 0.8338, 0.5986], ["N", 0.9988, 0.3361, 0.6008], ["Ga", 0.1679, 0.6679, 0.557], ["Ga", 0.3343, 0.0001, 0.5566], ["Ga", 0.1682, 0.1679, 0.5563], ["Ga", 0.333, 0.5006, 0.5571], ["Ga", 0.5, 0.8329, 0.5576], ["Ga", 0.502, 0.3361, 0.5568], ["Ga", 0.6653, 0.6664, 0.5564], ["Ga", 0.8331, 0.0009, 0.5564], ["Ga", 0.6651, 0.1659, 0.5572], ["Ga", 0.834, 0.4989, 0.5567], ["Ga", 0.9992, 0.8331, 0.5561], ["Ga", 0.9997, 0.3338, 0.5575], ["N", 0.0, 0.5, 0.5427], ["N", 0.1667, 0.8333, 0.5427], ["N", 0.0, 0.0, 0.5427], ["N", 0.1667, 0.3333, 0.5427], ["N", 0.3333, 0.6667, 0.5427], ["N", 0.3333, 0.1667, 0.5427], ["N", 0.5, 0.5, 0.5427], ["N", 0.6667, 0.8333, 0.5427], ["N", 0.5, 0.0, 0.5427], ["N", 0.6667, 0.3333, 0.5427], ["N", 0.8333, 0.6667, 0.5427], ["N", 0.8333, 0.1667, 0.5427], ["Ga", 0.0, 0.5, 0.4999], ["Ga", 0.1667, 0.8333, 0.4999], ["Ga", 0.0, 0.0, 0.4999], ["Ga", 0.1667, 0.3333, 0.4999], ["Ga", 0.3333, 0.6667, 0.4999], ["Ga", 0.3333, 0.1667, 0.4999], ["Ga", 0.5, 0.5, 0.4999], ["Ga", 0.6667, 0.8333, 0.4999], ["Ga", 0.5, 0.0, 0.4999], ["Ga", 0.6667, 0.3333, 0.4999], ["Ga", 0.8333, 0.6667, 0.4999], ["Ga", 0.8333, 0.1667, 0.4999], ["N", 0.1667, 0.6667, 0.4859], ["N", 0.3333, 1.0, 0.4859], ["N", 0.1667, 0.1667, 0.4859], ["N", 0.3333, 0.5, 0.4859], ["N", 0.5, 0.8333, 0.4859], ["N", 0.5, 0.3333, 0.4859], ["N", 0.6667, 0.6667, 0.4859], ["N", 0.8333, 1.0, 0.4859], ["N", 0.6667, 0.1667, 0.4859], ["N", 0.8333, 0.5, 0.4859], ["N", 0.0, 0.8333, 0.4859], ["N", 1.0, 0.3333, 0.4859], ["Ga", 0.1667, 0.6667, 0.4431], ["Ga", 0.3333, 1.0, 0.4431], ["Ga", 0.1667, 0.1667, 0.4431], ["Ga", 0.3333, 0.5, 0.4431], ["Ga", 0.5, 0.8333, 0.4431], ["Ga", 0.5, 0.3333, 0.4431], ["Ga", 0.6667, 0.6667, 0.4431], ["Ga", 0.8333, 1.0, 0.4431], ["Ga", 0.6667, 0.1667, 0.4431], ["Ga", 0.8333, 0.5, 0.4431], ["Ga", 0.0, 0.8333, 0.4431], ["Ga", 1.0, 0.3333, 0.4431], ["N", 0.0, 0.5, 0.4291], ["N", 0.1667, 0.8333, 0.4291], ["N", 0.0, 0.0, 0.4291], ["N", 0.1667, 0.3333, 0.4291], ["N", 0.3333, 0.6667, 0.4291], ["N", 0.3333, 0.1667, 0.4291], ["N", 0.5, 0.5, 0.4291], ["N", 0.6667, 0.8333, 0.4291], ["N", 0.5, 0.0, 0.4291], ["N", 0.6667, 0.3333, 0.4291], ["N", 0.8333, 0.6667, 0.4291], ["N", 0.8333, 0.1667, 0.4291], ["Ga", 0.0, 0.5, 0.3863], ["Ga", 0.1667, 0.8333, 0.3863], ["Ga", 0.0, 0.0, 0.3863], ["Ga", 0.1667, 0.3333, 0.3863], ["Ga", 0.3333, 0.6667, 0.3863], ["Ga", 0.3333, 0.1667, 0.3863], ["Ga", 0.5, 0.5, 0.3863], ["Ga", 0.6667, 0.8333, 0.3863], ["Ga", 0.5, 0.0, 0.3863], ["Ga", 0.6667, 0.3333, 0.3863], ["Ga", 0.8333, 0.6667, 0.3863], ["Ga", 0.8333, 0.1667, 0.3863], ["N", 0.1667, 0.6667, 0.3723], ["N", 0.3333, 1.0, 0.3723], ["N", 0.1667, 0.1667, 0.3723], ["N", 0.3333, 0.5, 0.3723], ["N", 0.5, 0.8333, 0.3723], ["N", 0.5, 0.3333, 0.3723], ["N", 0.6667, 0.6667, 0.3723], ["N", 0.8333, 1.0, 0.3723], ["N", 0.6667, 0.1667, 0.3723], ["N", 0.8333, 0.5, 0.3723], ["N", 0.0, 0.8333, 0.3723], ["N", 1.0, 0.3333, 0.3723], ["H", 0.3333, 1.0, 0.35], ["H", 0.1667, 0.1667, 0.35], ["H", 0.3333, 0.5, 0.35], ["H", 0.5, 0.8333, 0.35], ["H", 0.6667, 0.6667, 0.35], ["H", 0.6667, 0.1667, 0.35], ["H", 0.8333, 0.5, 0.35], ["H", 0.0, 0.8333, 0.35], ["H", 1.0, 0.3333, 0.35], ["Ga", 0.0029, 0.4973, 0.9984], ["Ga", 0.1637, 0.8329, 0.0035], ["Ga", 0.9982, 0.9957, 0.9998], ["Ga", 0.1651, 0.3325, 0.9996], ["Ga", 0.3351, 0.6663, 0.9998], ["Ga", 0.3365, 0.167, 0.0024], ["Ga", 0.5033, 0.5002, 0.9985], ["Ga", 0.6643, 0.8345, 0.9991], ["Ga", 0.4953, 0.9973, 0.0004], ["Ga", 0.6727, 0.3357, 0.0012], ["Ga", 0.8362, 0.6696, 0.9994], ["Ga", 0.8315, 0.1647, 0.9986], ["N", 0.1671, 0.6643, 0.0138], ["N", 0.3319, 0.999, 0.0155], ["N", 0.1647, 0.1652, 0.0134], ["N", 0.3344, 0.4981, 0.013], ["N", 0.4984, 0.8321, 0.0145], ["N", 0.5045, 0.3366, 0.0145], ["N", 0.6682, 0.6676, 0.0128], ["N", 0.8339, 0.9996, 0.0132], ["N", 0.6652, 0.1642, 0.0137], ["N", 0.8399, 0.5051, 0.0137], ["N", 0.9968, 0.8327, 0.0153], ["N", 0.9985, 0.3303, 0.0136], ["Ga", 0.1666, 0.6653, 0.0566], ["Ga", 0.3339, 0.0001, 0.0576], ["Ga", 0.1659, 0.1664, 0.0565], ["Ga", 0.3338, 0.4997, 0.0562], ["Ga", 0.4999, 0.833, 0.0567], ["Ga", 0.5012, 0.3347, 0.0569], ["Ga", 0.6669, 0.6668, 0.056], ["Ga", 0.8334, 0.0001, 0.0562], ["Ga", 0.6667, 0.1661, 0.0565], ["Ga", 0.8351, 0.5015, 0.0564], ["Ga", 0.9988, 0.8332, 0.0575], ["Ga", 0.9996, 0.3329, 0.0563], ["N", 0.0, 0.5, 0.0708], ["N", 0.1667, 0.8333, 0.0708], ["N", 0.0, 0.0, 0.0708], ["N", 0.1667, 0.3333, 0.0708], ["N", 0.3333, 0.6667, 0.0708], ["N", 0.3333, 0.1667, 0.0708], ["N", 0.5, 0.5, 0.0708], ["N", 0.6667, 0.8333, 0.0708], ["N", 0.5, 0.0, 0.0708], ["N", 0.6667, 0.3333, 0.0708], ["N", 0.8333, 0.6667, 0.0708], ["N", 0.8333, 0.1667, 0.0708], ["Ga", 0.0, 0.5, 0.1136], ["Ga", 0.1667, 0.8333, 0.1136], ["Ga", 0.0, 0.0, 0.1136], ["Ga", 0.1667, 0.3333, 0.1136], ["Ga", 0.3333, 0.6667, 0.1136], ["Ga", 0.3333, 0.1667, 0.1136], ["Ga", 0.5, 0.5, 0.1136], ["Ga", 0.6667, 0.8333, 0.1136], ["Ga", 0.5, 0.0, 0.1136], ["Ga", 0.6667, 0.3333, 0.1136], ["Ga", 0.8333, 0.6667, 0.1136], ["Ga", 0.8333, 0.1667, 0.1136], ["N", 0.1667, 0.6667, 0.1276], ["N", 0.3333, 1.0, 0.1276], ["N", 0.1667, 0.1667, 0.1276], ["N", 0.3333, 0.5, 0.1276], ["N", 0.5, 0.8333, 0.1276], ["N", 0.5, 0.3333, 0.1276], ["N", 0.6667, 0.6667, 0.1276], ["N", 0.8333, 1.0, 0.1276], ["N", 0.6667, 0.1667, 0.1276], ["N", 0.8333, 0.5, 0.1276], ["N", 0.0, 0.8333, 0.1276], ["N", 1.0, 0.3333, 0.1276], ["Ga", 0.1667, 0.6667, 0.1704], ["Ga", 0.3333, 1.0, 0.1704], ["Ga", 0.1667, 0.1667, 0.1704], ["Ga", 0.3333, 0.5, 0.1704], ["Ga", 0.5, 0.8333, 0.1704], ["Ga", 0.5, 0.3333, 0.1704], ["Ga", 0.6667, 0.6667, 0.1704], ["Ga", 0.8333, 1.0, 0.1704], ["Ga", 0.6667, 0.1667, 0.1704], ["Ga", 0.8333, 0.5, 0.1704], ["Ga", 0.0, 0.8333, 0.1704], ["Ga", 1.0, 0.3333, 0.1704], ["N", 0.0, 0.5, 0.1844], ["N", 0.1667, 0.8333, 0.1844], ["N", 0.0, 0.0, 0.1844], ["N", 0.1667, 0.3333, 0.1844], ["N", 0.3333, 0.6667, 0.1844], ["N", 0.3333, 0.1667, 0.1844], ["N", 0.5, 0.5, 0.1844], ["N", 0.6667, 0.8333, 0.1844], ["N", 0.5, 0.0, 0.1844], ["N", 0.6667, 0.3333, 0.1844], ["N", 0.8333, 0.6667, 0.1844], ["N", 0.8333, 0.1667, 0.1844], ["Ga", 0.0, 0.5, 0.2271], ["Ga", 0.1667, 0.8333, 0.2271], ["Ga", 0.0, 0.0, 0.2271], ["Ga", 0.1667, 0.3333, 0.2271], ["Ga", 0.3333, 0.6667, 0.2271], ["Ga", 0.3333, 0.1667, 0.2271], ["Ga", 0.5, 0.5, 0.2271], ["Ga", 0.6667, 0.8333, 0.2271], ["Ga", 0.5, 0.0, 0.2271], ["Ga", 0.6667, 0.3333, 0.2271], ["Ga", 0.8333, 0.6667, 0.2271], ["Ga", 0.8333, 0.1667, 0.2271], ["N", 0.1667, 0.6667, 0.2411], ["N", 0.3333, 1.0, 0.2411], ["N", 0.1667, 0.1667, 0.2411], ["N", 0.3333, 0.5, 0.2411], ["N", 0.5, 0.8333, 0.2411], ["N", 0.5, 0.3333, 0.2411], ["N", 0.6667, 0.6667, 0.2411], ["N", 0.8333, 1.0, 0.2411], ["N", 0.6667, 0.1667, 0.2411], ["N", 0.8333, 0.5, 0.2411], ["N", 0.0, 0.8333, 0.2411], ["N", 1.0, 0.3333, 0.2411], ["H", 0.3333, 1.0, 0.2634], ["H", 0.1667, 0.1667, 0.2634], ["H", 0.3333, 0.5, 0.2634], ["H", 0.5, 0.8333, 0.2634], ["H", 0.6667, 0.6667, 0.2634], ["H", 0.6667, 0.1667, 0.2634], ["H", 0.8333, 0.5, 0.2634], ["H", 0.0, 0.8333, 0.2634], ["H", 1.0, 0.3333, 0.2634], ["Y", 0.9786, 0.3047, 0.9277], ["Y", 0.9349, 0.3667, 0.8108], ["O", 0.2402, 0.5918, 0.7801], ["O", 0.0805, 0.3075, 0.7157], ["Y", 0.5547, 0.4719, 0.8686], ["O", 0.7103, 0.842, 0.6538], ["O", 0.2946, 0.2358, 0.792], ["O", 0.6754, 0.8871, 0.8413], ["Y", 0.6439, 0.0131, 0.9319], ["Y", 0.5324, 0.7952, 0.6786], ["Y", 0.3606, 0.0465, 0.8765], ["O", 0.5731, 0.7095, 0.7804], ["Y", 0.2547, 0.4174, 0.8022], ["Nb", 0.569, 0.0315, 0.7593], ["Y", 0.9606, 0.1232, 0.7488], ["O", 0.5755, 0.1726, 0.9079], ["O", 0.1139, 0.0569, 0.7576], ["O", 0.0014, 0.4762, 0.9582], ["Y", 0.9684, 0.1711, 0.6781], ["O", 0.5342, 0.2533, 0.8597], ["O", 0.2229, 0.6196, 0.7155], ["O", 0.5121, 0.5062, 0.9574], ["O", 0.8537, 0.8115, 0.8232], ["O", 0.7518, 0.2453, 0.8377], ["Y", 0.0424, 0.8483, 0.7416], ["O", 0.8869, 0.4661, 0.7739], ["O", 0.031, 0.1602, 0.9044], ["O", 0.7856, 0.1437, 0.8906], ["O", 0.1524, 0.8815, 0.6515], ["O", 0.8838, 0.4152, 0.8928], ["O", 0.6771, 0.4972, 0.9082], ["O", 0.5412, 0.925, 0.7195], ["Y", 0.3467, 0.1834, 0.7443], ["O", 0.0467, 0.5597, 0.6539], ["O", 0.142, 0.8279, 0.9636], ["O", 0.8306, 0.7247, 0.7616], ["O", 0.6762, 0.3294, 0.6555], ["O", 0.4152, 0.8935, 0.8972], ["O", 0.3303, 0.6609, 0.9588], ["Y", 0.5016, 0.3, 0.8103], ["O", 0.0829, 0.8166, 0.7879], ["Y", 0.0484, 0.4575, 0.742], ["Y", 0.2924, 0.8106, 0.9375], ["Y", 0.242, 0.7829, 0.8072], ["O", 0.3014, 0.7141, 0.8476], ["O", 0.348, 0.3073, 0.9045], ["O", 0.9941, 0.7209, 0.7002], ["Y", 0.1066, 0.5748, 0.8691], ["O", 0.0623, 0.0999, 0.8473], ["O", 0.6769, 0.8774, 0.9021], ["Y", 0.1803, 0.1597, 0.9365], ["Y", 0.8714, 0.9891, 0.8752], ["O", 0.2382, 0.9764, 0.7135], ["O", 0.7548, 0.1555, 0.7458], ["Y", 0.6239, 0.1362, 0.6828], ["O", 0.7995, 0.1583, 0.6545], ["O", 0.0118, 0.5873, 0.8285], ["O", 0.67, 0.5005, 0.8273], ["Y", 0.3386, 0.5054, 0.932], ["Y", 0.7058, 0.3548, 0.7432], ["Nb", 0.718, 0.2597, 0.8768], ["Y", 0.396, 0.7176, 0.7481], ["O", 0.1701, 0.4612, 0.9002], ["O", 0.878, 0.0125, 0.7896], ["O", 0.4834, 0.9598, 0.6565], ["O", 0.4921, 0.6084, 0.8952], ["O", 0.3898, 0.1905, 0.6508], ["O", 0.0143, 0.0271, 0.6517], ["Y", 0.497, 0.7831, 0.8712], ["O", 0.8243, 0.1578, 0.9582], ["O", 0.5334, 0.1718, 0.7743], ["O", 0.4691, 0.9763, 0.9606], ["O", 0.7979, 0.6323, 0.6503], ["O", 0.1936, 0.9847, 0.9119], ["O", 0.8677, 0.379, 0.7118], ["Y", 0.5256, 0.3801, 0.6789], ["O", 0.8909, 0.8273, 0.9038], ["O", 0.0123, 0.9756, 0.9584], ["O", 0.3272, 0.2915, 0.7046], ["O", 0.1116, 0.4018, 0.8387], ["Y", 0.863, 0.5114, 0.6786], ["O", 0.6979, 0.3602, 0.9616], ["Y", 0.6809, 0.7095, 0.9286], ["O", 0.5316, 0.2109, 0.7138], ["Y", 0.1109, 0.0201, 0.8082], ["O", 0.6547, 0.8411, 0.9595], ["O", 0.0484, 0.3128, 0.7779], ["O", 0.8547, 0.6921, 0.9567], ["Y", 0.5218, 0.3125, 0.9352], ["O", 0.4685, 0.5122, 0.6551], ["Y", 0.8905, 0.8258, 0.6733], ["Y", 0.2792, 0.467, 0.6877], ["O", 0.1534, 0.3174, 0.6541], ["O", 0.9288, 0.9865, 0.7083], ["Y", 0.8679, 0.6355, 0.803], ["O", 0.3662, 0.8844, 0.7656], ["O", 0.3313, 0.6678, 0.6571], ["O", 0.064, 0.7016, 0.9124], ["O", 0.2786, 0.9865, 0.8328], ["Nb", 0.0273, 0.8423, 0.9309], ["Y", 0.1872, 0.2987, 0.8696], ["Y", 0.199, 0.757, 0.6806], ["O", 0.483, 0.6328, 0.7135], ["Nb", 0.7264, 0.8532, 0.8039], ["O", 0.3497, 0.1798, 0.9628], ["Y", 0.6285, 0.6047, 0.7437], ["Y", 0.2149, 0.0833, 0.677], ["O", 0.374, 0.3993, 0.8398], ["Y", 0.8597, 0.5186, 0.9336], ["O", 0.6158, 0.9597, 0.7895], ["O", 0.6956, 0.5085, 0.7101], ["O", 0.5471, 0.4074, 0.7646], ["O", 0.1627, 0.3288, 0.958]]}, "structure_after_r2scan": {"lattice_angstrom": [[9.567, 5.524, 0.0], [-9.567, 5.524, 0.0], [0.0, 0.0, 45.737]], "sites_fractional": [["Ga", 0.0074, 0.5097, 0.6143], ["Ga", 0.1679, 0.8421, 0.6124], ["Ga", 0.0027, 0.0039, 0.6129], ["Ga", 0.1629, 0.3311, 0.6147], ["Ga", 0.3292, 0.6652, 0.615], ["Ga", 0.3435, 0.1736, 0.6117], ["Ga", 0.4947, 0.5071, 0.6152], ["Ga", 0.673, 0.8372, 0.6135], ["Ga", 0.4958, 0.9936, 0.6154], ["Ga", 0.6667, 0.3345, 0.6141], ["Ga", 0.8267, 0.6618, 0.6108], ["Ga", 0.8288, 0.1702, 0.6146], ["N", 0.1709, 0.6753, 0.5994], ["N", 0.3381, 0.0038, 0.5987], ["N", 0.1706, 0.1687, 0.5998], ["N", 0.326, 0.4991, 0.6], ["N", 0.5005, 0.8301, 0.6007], ["N", 0.5065, 0.3455, 0.5995], ["N", 0.662, 0.6679, 0.5987], ["N", 0.8367, 0.0069, 0.5999], ["N", 0.6605, 0.1643, 0.6004], ["N", 0.8355, 0.4979, 0.5993], ["N", 0.9961, 0.8339, 0.5993], ["N", 0.9982, 0.3365, 0.6007], ["Ga", 0.1676, 0.6677, 0.5569], ["Ga", 0.3348, 0.0005, 0.5565], ["Ga", 0.1673, 0.1674, 0.5569], ["Ga", 0.3324, 0.5, 0.5573], ["Ga", 0.4997, 0.8327, 0.5575], ["Ga", 0.5018, 0.3361, 0.5569], ["Ga", 0.6649, 0.6664, 0.5565], ["Ga", 0.8336, 0.0011, 0.557], ["Ga", 0.6654, 0.166, 0.5574], ["Ga", 0.8337, 0.4989, 0.5568], ["Ga", 0.9997, 0.8336, 0.5565], ["Ga", 0.9997, 0.3338, 0.5575], ["N", 0.0, 0.5, 0.5427], ["N", 0.1667, 0.8333, 0.5427], ["N", 0.0, 0.0, 0.5427], ["N", 0.1667, 0.3333, 0.5427], ["N", 0.3333, 0.6667, 0.5427], ["N", 0.3333, 0.1667, 0.5427], ["N", 0.5, 0.5, 0.5427], ["N", 0.6667, 0.8333, 0.5427], ["N", 0.5, 0.0, 0.5427], ["N", 0.6667, 0.3333, 0.5427], ["N", 0.8333, 0.6667, 0.5427], ["N", 0.8333, 0.1667, 0.5427], ["Ga", 0.0, 0.5, 0.4999], ["Ga", 0.1667, 0.8333, 0.4999], ["Ga", 0.0, 0.0, 0.4999], ["Ga", 0.1667, 0.3333, 0.4999], ["Ga", 0.3333, 0.6667, 0.4999], ["Ga", 0.3333, 0.1667, 0.4999], ["Ga", 0.5, 0.5, 0.4999], ["Ga", 0.6667, 0.8333, 0.4999], ["Ga", 0.5, 0.0, 0.4999], ["Ga", 0.6667, 0.3333, 0.4999], ["Ga", 0.8333, 0.6667, 0.4999], ["Ga", 0.8333, 0.1667, 0.4999], ["N", 0.1667, 0.6667, 0.4859], ["N", 0.3333, 1.0, 0.4859], ["N", 0.1667, 0.1667, 0.4859], ["N", 0.3333, 0.5, 0.4859], ["N", 0.5, 0.8333, 0.4859], ["N", 0.5, 0.3333, 0.4859], ["N", 0.6667, 0.6667, 0.4859], ["N", 0.8333, 1.0, 0.4859], ["N", 0.6667, 0.1667, 0.4859], ["N", 0.8333, 0.5, 0.4859], ["N", 0.0, 0.8333, 0.4859], ["N", 1.0, 0.3333, 0.4859], ["Ga", 0.1667, 0.6667, 0.4431], ["Ga", 0.3333, 1.0, 0.4431], ["Ga", 0.1667, 0.1667, 0.4431], ["Ga", 0.3333, 0.5, 0.4431], ["Ga", 0.5, 0.8333, 0.4431], ["Ga", 0.5, 0.3333, 0.4431], ["Ga", 0.6667, 0.6667, 0.4431], ["Ga", 0.8333, 1.0, 0.4431], ["Ga", 0.6667, 0.1667, 0.4431], ["Ga", 0.8333, 0.5, 0.4431], ["Ga", 0.0, 0.8333, 0.4431], ["Ga", 1.0, 0.3333, 0.4431], ["N", 0.0, 0.5, 0.4291], ["N", 0.1667, 0.8333, 0.4291], ["N", 0.0, 0.0, 0.4291], ["N", 0.1667, 0.3333, 0.4291], ["N", 0.3333, 0.6667, 0.4291], ["N", 0.3333, 0.1667, 0.4291], ["N", 0.5, 0.5, 0.4291], ["N", 0.6667, 0.8333, 0.4291], ["N", 0.5, 0.0, 0.4291], ["N", 0.6667, 0.3333, 0.4291], ["N", 0.8333, 0.6667, 0.4291], ["N", 0.8333, 0.1667, 0.4291], ["Ga", 0.0, 0.5, 0.3863], ["Ga", 0.1667, 0.8333, 0.3863], ["Ga", 0.0, 0.0, 0.3863], ["Ga", 0.1667, 0.3333, 0.3863], ["Ga", 0.3333, 0.6667, 0.3863], ["Ga", 0.3333, 0.1667, 0.3863], ["Ga", 0.5, 0.5, 0.3863], ["Ga", 0.6667, 0.8333, 0.3863], ["Ga", 0.5, 0.0, 0.3863], ["Ga", 0.6667, 0.3333, 0.3863], ["Ga", 0.8333, 0.6667, 0.3863], ["Ga", 0.8333, 0.1667, 0.3863], ["N", 0.1667, 0.6667, 0.3723], ["N", 0.3333, 1.0, 0.3723], ["N", 0.1667, 0.1667, 0.3723], ["N", 0.3333, 0.5, 0.3723], ["N", 0.5, 0.8333, 0.3723], ["N", 0.5, 0.3333, 0.3723], ["N", 0.6667, 0.6667, 0.3723], ["N", 0.8333, 1.0, 0.3723], ["N", 0.6667, 0.1667, 0.3723], ["N", 0.8333, 0.5, 0.3723], ["N", 0.0, 0.8333, 0.3723], ["N", 1.0, 0.3333, 0.3723], ["H", 0.3333, 1.0, 0.35], ["H", 0.1667, 0.1667, 0.35], ["H", 0.3333, 0.5, 0.35], ["H", 0.5, 0.8333, 0.35], ["H", 0.6667, 0.6667, 0.35], ["H", 0.6667, 0.1667, 0.35], ["H", 0.8333, 0.5, 0.35], ["H", 0.0, 0.8333, 0.35], ["H", 1.0, 0.3333, 0.35], ["Ga", 0.002, 0.4969, 0.9988], ["Ga", 0.1639, 0.8311, 0.0034], ["Ga", 0.9981, 0.9935, 0.9998], ["Ga", 0.1645, 0.3302, 1.0], ["Ga", 0.3349, 0.6643, 0.0001], ["Ga", 0.3353, 0.1655, 0.0018], ["Ga", 0.5035, 0.4987, 0.9984], ["Ga", 0.6642, 0.833, 0.9983], ["Ga", 0.4955, 0.9953, 0.9997], ["Ga", 0.671, 0.3336, 0.0008], ["Ga", 0.8356, 0.6673, 0.9992], ["Ga", 0.8295, 0.1626, 0.9981], ["N", 0.1673, 0.663, 0.0141], ["N", 0.3323, 0.998, 0.0151], ["N", 0.164, 0.163, 0.0136], ["N", 0.3343, 0.496, 0.0131], ["N", 0.4992, 0.8308, 0.0143], ["N", 0.5033, 0.3345, 0.0143], ["N", 0.6684, 0.6668, 0.0126], ["N", 0.8335, 0.9982, 0.0128], ["N", 0.6644, 0.1627, 0.0135], ["N", 0.8381, 0.503, 0.0137], ["N", 0.9966, 0.8304, 0.0152], ["N", 0.9974, 0.3285, 0.0134], ["Ga", 0.1666, 0.6652, 0.0567], ["Ga", 0.3341, 0.0001, 0.0573], ["Ga", 0.1658, 0.1661, 0.0565], ["Ga", 0.3338, 0.4994, 0.0562], ["Ga", 0.5001, 0.8331, 0.0566], ["Ga", 0.5009, 0.3344, 0.0567], ["Ga", 0.667, 0.6669, 0.0559], ["Ga", 0.8332, 0.9999, 0.0559], ["Ga", 0.6664, 0.1659, 0.0563], ["Ga", 0.8346, 0.5012, 0.0564], ["Ga", 0.9987, 0.8329, 0.0574], ["Ga", 0.9992, 0.3324, 0.0562], ["N", 0.0, 0.5, 0.0708], ["N", 0.1667, 0.8333, 0.0708], ["N", 0.0, 0.0, 0.0708], ["N", 0.1667, 0.3333, 0.0708], ["N", 0.3333, 0.6667, 0.0708], ["N", 0.3333, 0.1667, 0.0708], ["N", 0.5, 0.5, 0.0708], ["N", 0.6667, 0.8333, 0.0708], ["N", 0.5, 0.0, 0.0708], ["N", 0.6667, 0.3333, 0.0708], ["N", 0.8333, 0.6667, 0.0708], ["N", 0.8333, 0.1667, 0.0708], ["Ga", 0.0, 0.5, 0.1136], ["Ga", 0.1667, 0.8333, 0.1136], ["Ga", 0.0, 0.0, 0.1136], ["Ga", 0.1667, 0.3333, 0.1136], ["Ga", 0.3333, 0.6667, 0.1136], ["Ga", 0.3333, 0.1667, 0.1136], ["Ga", 0.5, 0.5, 0.1136], ["Ga", 0.6667, 0.8333, 0.1136], ["Ga", 0.5, 0.0, 0.1136], ["Ga", 0.6667, 0.3333, 0.1136], ["Ga", 0.8333, 0.6667, 0.1136], ["Ga", 0.8333, 0.1667, 0.1136], ["N", 0.1667, 0.6667, 0.1276], ["N", 0.3333, 1.0, 0.1276], ["N", 0.1667, 0.1667, 0.1276], ["N", 0.3333, 0.5, 0.1276], ["N", 0.5, 0.8333, 0.1276], ["N", 0.5, 0.3333, 0.1276], ["N", 0.6667, 0.6667, 0.1276], ["N", 0.8333, 1.0, 0.1276], ["N", 0.6667, 0.1667, 0.1276], ["N", 0.8333, 0.5, 0.1276], ["N", 0.0, 0.8333, 0.1276], ["N", 1.0, 0.3333, 0.1276], ["Ga", 0.1667, 0.6667, 0.1704], ["Ga", 0.3333, 1.0, 0.1704], ["Ga", 0.1667, 0.1667, 0.1704], ["Ga", 0.3333, 0.5, 0.1704], ["Ga", 0.5, 0.8333, 0.1704], ["Ga", 0.5, 0.3333, 0.1704], ["Ga", 0.6667, 0.6667, 0.1704], ["Ga", 0.8333, 1.0, 0.1704], ["Ga", 0.6667, 0.1667, 0.1704], ["Ga", 0.8333, 0.5, 0.1704], ["Ga", 0.0, 0.8333, 0.1704], ["Ga", 1.0, 0.3333, 0.1704], ["N", 0.0, 0.5, 0.1844], ["N", 0.1667, 0.8333, 0.1844], ["N", 0.0, 0.0, 0.1844], ["N", 0.1667, 0.3333, 0.1844], ["N", 0.3333, 0.6667, 0.1844], ["N", 0.3333, 0.1667, 0.1844], ["N", 0.5, 0.5, 0.1844], ["N", 0.6667, 0.8333, 0.1844], ["N", 0.5, 0.0, 0.1844], ["N", 0.6667, 0.3333, 0.1844], ["N", 0.8333, 0.6667, 0.1844], ["N", 0.8333, 0.1667, 0.1844], ["Ga", 0.0, 0.5, 0.2271], ["Ga", 0.1667, 0.8333, 0.2271], ["Ga", 0.0, 0.0, 0.2271], ["Ga", 0.1667, 0.3333, 0.2271], ["Ga", 0.3333, 0.6667, 0.2271], ["Ga", 0.3333, 0.1667, 0.2271], ["Ga", 0.5, 0.5, 0.2271], ["Ga", 0.6667, 0.8333, 0.2271], ["Ga", 0.5, 0.0, 0.2271], ["Ga", 0.6667, 0.3333, 0.2271], ["Ga", 0.8333, 0.6667, 0.2271], ["Ga", 0.8333, 0.1667, 0.2271], ["N", 0.1667, 0.6667, 0.2411], ["N", 0.3333, 1.0, 0.2411], ["N", 0.1667, 0.1667, 0.2411], ["N", 0.3333, 0.5, 0.2411], ["N", 0.5, 0.8333, 0.2411], ["N", 0.5, 0.3333, 0.2411], ["N", 0.6667, 0.6667, 0.2411], ["N", 0.8333, 1.0, 0.2411], ["N", 0.6667, 0.1667, 0.2411], ["N", 0.8333, 0.5, 0.2411], ["N", 0.0, 0.8333, 0.2411], ["N", 1.0, 0.3333, 0.2411], ["H", 0.3333, 1.0, 0.2634], ["H", 0.1667, 0.1667, 0.2634], ["H", 0.3333, 0.5, 0.2634], ["H", 0.5, 0.8333, 0.2634], ["H", 0.6667, 0.6667, 0.2634], ["H", 0.6667, 0.1667, 0.2634], ["H", 0.8333, 0.5, 0.2634], ["H", 0.0, 0.8333, 0.2634], ["H", 1.0, 0.3333, 0.2634], ["Y", 0.9821, 0.3076, 0.9301], ["Y", 0.9222, 0.3663, 0.8119], ["O", 0.2212, 0.5761, 0.7809], ["O", 0.0655, 0.295, 0.7179], ["Y", 0.5418, 0.4633, 0.8674], ["O", 0.6989, 0.8438, 0.6543], ["O", 0.3035, 0.2315, 0.7953], ["O", 0.6531, 0.877, 0.8354], ["Y", 0.6412, 0.0036, 0.93], ["Y", 0.5149, 0.7825, 0.6783], ["Y", 0.3507, 0.0295, 0.8761], ["O", 0.5509, 0.6998, 0.7811], ["Y", 0.2419, 0.4057, 0.8039], ["Nb", 0.5746, 0.0203, 0.7538], ["Y", 0.9325, 0.1046, 0.7534], ["O", 0.5745, 0.1694, 0.9076], ["O", 0.1094, 0.0655, 0.7587], ["O", 0.9963, 0.4766, 0.9589], ["Y", 0.9598, 0.158, 0.681], ["O", 0.5087, 0.2407, 0.8604], ["O", 0.2127, 0.6065, 0.7162], ["O", 0.5124, 0.5026, 0.9574], ["O", 0.8295, 0.79, 0.8302], ["O", 0.7213, 0.2575, 0.8337], ["Y", 0.0284, 0.856, 0.742], ["O", 0.8685, 0.4607, 0.7752], ["O", 0.0121, 0.1529, 0.9044], ["O", 0.7545, 0.1149, 0.8798], ["O", 0.1799, 0.8837, 0.6516], ["O", 0.8739, 0.3924, 0.8934], ["O", 0.6706, 0.4919, 0.9071], ["O", 0.5007, 0.8983, 0.7184], ["Y", 0.3385, 0.1851, 0.7443], ["O", 0.0361, 0.5579, 0.6537], ["O", 0.1423, 0.8204, 0.9636], ["O", 0.808, 0.7428, 0.7695], ["O", 0.671, 0.3315, 0.6555], ["O", 0.4194, 0.8872, 0.8978], ["O", 0.3285, 0.6546, 0.9595], ["Y", 0.5182, 0.2806, 0.8098], ["O", 0.077, 0.8116, 0.7868], ["Y", 0.0403, 0.4509, 0.7438], ["Y", 0.2916, 0.8023, 0.9374], ["Y", 0.2325, 0.7712, 0.8086], ["O", 0.2904, 0.7083, 0.8494], ["O", 0.338, 0.3076, 0.9056], ["O", 0.9873, 0.73, 0.7], ["Y", 0.097, 0.5675, 0.8708], ["O", 0.0779, 0.0925, 0.8499], ["O", 0.6794, 0.87, 0.8997], ["Y", 0.1692, 0.1508, 0.9354], ["Y", 0.8682, 0.9715, 0.8715], ["O", 0.2326, 0.9764, 0.7182], ["O", 0.7284, 0.1429, 0.728], ["Y", 0.625, 0.1383, 0.6823], ["O", 0.8077, 0.1674, 0.6551], ["O", 0.0063, 0.5865, 0.8298], ["O", 0.658, 0.4865, 0.8265], ["Y", 0.3391, 0.5004, 0.9321], ["Y", 0.6979, 0.3516, 0.7413], ["Nb", 0.7045, 0.2468, 0.8751], ["Y", 0.3848, 0.7021, 0.7495], ["O", 0.1667, 0.4603, 0.9017], ["O", 0.9052, 0.006, 0.7973], ["O", 0.493, 0.9607, 0.6558], ["O", 0.4905, 0.6057, 0.8959], ["O", 0.3815, 0.1927, 0.651], ["O", 0.0079, 0.0093, 0.6546], ["Y", 0.4931, 0.774, 0.8696], ["O", 0.8161, 0.1538, 0.9576], ["O", 0.5522, 0.1644, 0.7717], ["O", 0.4702, 0.9697, 0.9599], ["O", 0.7942, 0.6365, 0.6499], ["O", 0.1923, 0.9783, 0.9123], ["O", 0.8761, 0.4057, 0.7135], ["Y", 0.5155, 0.3777, 0.6795], ["O", 0.8936, 0.8227, 0.9037], ["O", 0.01, 0.9682, 0.9588], ["O", 0.3134, 0.2858, 0.7045], ["O", 0.0914, 0.3889, 0.8401], ["Y", 0.8537, 0.5138, 0.6782], ["O", 0.689, 0.3548, 0.9612], ["Y", 0.6806, 0.7044, 0.9273], ["O", 0.5204, 0.215, 0.7112], ["Y", 0.1214, 0.0226, 0.8088], ["O", 0.6555, 0.8376, 0.9585], ["O", 0.0233, 0.2987, 0.7795], ["O", 0.8521, 0.6843, 0.9566], ["Y", 0.5138, 0.3067, 0.9343], ["O", 0.4636, 0.5144, 0.6552], ["Y", 0.8598, 0.8138, 0.6768], ["Y", 0.265, 0.4549, 0.6888], ["O", 0.1381, 0.3084, 0.6549], ["O", 0.9083, 0.9663, 0.7132], ["Y", 0.8617, 0.6326, 0.8058], ["O", 0.4021, 0.8797, 0.7735], ["O", 0.3181, 0.6605, 0.6567], ["O", 0.0588, 0.691, 0.912], ["O", 0.2768, 0.9706, 0.8324], ["Nb", 0.0251, 0.8335, 0.9313], ["Y", 0.1768, 0.2956, 0.871], ["Y", 0.1839, 0.7382, 0.6815], ["O", 0.4739, 0.6216, 0.7148], ["Nb", 0.7312, 0.8403, 0.8021], ["O", 0.3414, 0.1769, 0.9622], ["Y", 0.6162, 0.5984, 0.7463], ["Y", 0.2131, 0.0656, 0.6776], ["O", 0.3601, 0.4218, 0.8425], ["Y", 0.8499, 0.5085, 0.9326], ["O", 0.6947, 0.9781, 0.7733], ["O", 0.6915, 0.5192, 0.7104], ["O", 0.5384, 0.3948, 0.7637], ["O", 0.1589, 0.3226, 0.9584]]}, "definitions": "The barrier for holes is the channel's valence edge less the insulator's, and that for electrons is the insulator's conduction edge less the channel's. By our own rule, the glass's valence edge passes over one filled level for every 20 anions, which in oxides usually puts it 0.2 to 0.7 eV under the highest, and with nitrogen can put it further. Its conduction edge passes over up to as many empty levels that are spread over fewer than ten atoms.", "run_times": ["r²SCAN and HSE06 on the channel's crystal (4 atoms): 11 s on 16 vCPUs (Intel Xeon).", "melt, quench and vibrations of the glass with PET-MAD, 6 runs (99 atoms): 1,892 to 1,961 s each on 4 vCPUs (AMD EPYC).", "r²SCAN relaxation of the glass in the DFT code, 6 runs (99 atoms): 139 to 394 s each on 16 vCPUs (AMD EPYC).", "levels of the glass in the DFT code, once with HSE06 and twice with dielectric-dependent PBE0, 6 runs (99 atoms): 186 to 513 s each on 16 vCPUs (AMD EPYC).", "melt and quench of the insulator on the channel with PET-MAD, 10 runs (281 atoms): 784 to 1,412 s each on 16 vCPUs (AMD EPYC, Intel Xeon).", "r²SCAN relaxation of the stack in the DFT code, 10 runs (371 atoms): 398 to 1,115 s each on 16 vCPUs (AMD EPYC, Intel Xeon)."]}